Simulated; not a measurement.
{"material": "amorphous Sn₀.₆Ta₀.₄O₂.₂ on GaN", "family": "amorphous insulators on GaN and silicon carbide", "design": {"channel": "GaN", "host": "Sn", "guest": "Ta", "share": 0.4, "nitrogen": 0}, "what": "one cell of amorphous Sn₀.₆Ta₀.₄O₂.₂", "formula": "Sn21Ta14O77", "method": "Quenched from the melt with the learned potential PET-MAD, which also gave the vibrations, and relaxed with its cell in r²SCAN (our DFT code). The gap with vibrations is from one snapshot, so its difference from the gap at rest is noisy. A gap is at Γ. It passes over one filled level for every 20 anions, and up to as many empty ones that are spread over fewer than ten atoms. The optical permittivity is from r²SCAN in VASP.", "check_against_measurements": {"summary": "Barriers for holes were compared with 18 photoemission values from three groups, mostly of simple oxides on GaN. A change of insulator within one group's values was 0.63 eV off, against 1.03 eV for predicting no change, but among the metal oxides alone it was hardly better than predicting no change. Barriers for electrons failed the same check (1.6 eV off, no better than no change), and oxynitrides, the interface's own dipole and the other properties are unchecked.", "properties": {"barrier for holes": {"bar": "missed, with an error in a change of 0.63 eV, where 0.5 was allowed and predicting no change gives 1.03", "least_change_taken_as_resolved": "0.65 eV"}}, "failed": {"barrier for electrons": "an error in a change of 1.63 eV, against a bar of 0.50 and 1.60 for predicting no change"}}, "known_limit": "Against 12 measured cases on GaN and SiC, ten of this method's conduction edges were within about 0.8 eV, as often high as low. MgO's was about 3 eV too low, and that of an oxide of Al and Ti 1.5 eV too high. So a change in the barrier for electrons between insulators was no better than predicting none.", "caveats": ["By our own rule, a cell is partly crystallised if its cations' strongest Bragg peak is over half a perfect crystal's. Glassy ones have 0.15 to 0.4 of it, and some lie between.", "The hybrid's gaps of these glasses can miss those of real films by about 2 eV either way. Silica's is 9.9 eV against a measured 8.9 (Afanas'ev and Stesmans, 2000), and MgO's barriers on GaN are 2.3 eV for holes and 0.1 for electrons, against a measured 1.2 and 2.8 (Supardan and colleagues, 2019)."], "quench_ps": 14.4, "partly_crystallised": false, "density_g_cm3": 6.364, "optical_permittivity_zz": 3.736, "gap_ev": {"r2scan": 2.549, "hse06": 3.6, "dielectric_dependent_pbe0": 4.51, "dielectric_dependent_pbe0_with_vibrations": 3.907}, "cations": {"Sn": {"anions_around": 5.476, "median_bond_angstrom": 2.044}, "Ta": {"anions_around": 5.929, "median_bond_angstrom": 1.993}}, "largest_force_left_ev_angstrom": 0.057, "structure_from_learned_potential": {"lattice_angstrom": [[11.917, 0.0, 0.0], [0.0, 11.917, 0.0], [0.0, 0.0, 11.917]], "sites_fractional": [["O", 0.618, 0.986, 0.0814], ["O", 0.2133, 0.7986, 0.4132], ["O", 0.5183, 0.099, 0.8533], ["O", 0.7138, 0.9083, 0.8999], ["Sn", 0.6582, 0.0683, 0.9395], ["Sn", 0.1822, 0.6435, 0.3803], ["Sn", 0.7831, 0.3866, 0.2878], ["Ta", 0.5259, 0.3605, 0.9889], ["O", 0.7294, 0.3192, 0.431], ["O", 0.9691, 0.8853, 0.5764], ["O", 0.7774, 0.561, 0.3044], ["Ta", 0.1678, 0.1461, 0.8571], ["O", 0.0305, 0.4991, 0.7618], ["O", 0.0099, 0.1653, 0.9364], ["O", 0.1643, 0.3454, 0.6112], ["Ta", 0.0548, 0.3493, 0.7269], ["Sn", 0.9267, 0.5867, 0.4032], ["O", 0.1731, 0.3279, 0.8332], ["O", 0.9339, 0.7605, 0.953], ["Sn", 0.7847, 0.943, 0.2966], ["O", 0.5463, 0.936, 0.6954], ["Sn", 0.0523, 0.8786, 0.8903], ["O", 0.0864, 0.7473, 0.7955], ["Sn", 0.6429, 0.1999, 0.196], ["O", 0.5096, 0.5039, 0.5625], ["O", 0.502, 0.7284, 0.6964], ["Sn", 0.9654, 0.0293, 0.489], ["O", 0.8777, 0.6583, 0.5428], ["O", 0.7883, 0.7681, 0.3813], ["O", 0.0875, 0.5317, 0.4705], ["O", 0.1475, 0.0526, 0.4513], ["O", 0.5896, 0.6565, 0.4256], ["O", 0.1339, 0.9978, 0.2355], ["Sn", 0.3308, 0.3247, 0.7369], ["O", 0.6387, 0.1684, 0.5556], ["O", 0.8134, 0.2376, 0.2079], ["O", 0.6152, 0.2141, 0.0298], ["O", 0.7933, 0.9624, 0.4693], ["O", 0.3558, 0.9005, 0.8308], ["Ta", 0.3498, 0.1602, 0.1146], ["Ta", 0.8234, 0.3949, 0.9084], ["Ta", 0.3949, 0.8631, 0.6827], ["O", 0.089, 0.7771, 0.1529], ["O", 0.0202, 0.9631, 0.0311], ["O", 0.347, 0.6843, 0.0296], ["O", 0.459, 0.8205, 0.1335], ["O", 0.5056, 0.7824, 0.931], ["O", 0.8823, 0.1181, 0.6219], ["Ta", 0.5185, 0.9582, 0.2057], ["O", 0.0534, 0.2143, 0.1627], ["Ta", 0.1944, 0.6786, 0.0884], ["Sn", 0.5715, 0.1139, 0.6976], ["O", 0.2773, 0.1592, 0.2454], ["O", 0.4898, 0.1261, 0.2016], ["O", 0.5237, 0.6081, 0.2378], ["O", 0.9765, 0.1786, 0.4104], ["O", 0.4387, 0.337, 0.8684], ["Ta", 0.014, 0.914, 0.1804], ["Sn", 0.8013, 0.2562, 0.5721], ["O", 0.8841, 0.3357, 0.0359], ["O", 0.3491, 0.9573, 0.5678], ["Ta", 0.9252, 0.177, 0.0867], ["O", 0.3032, 0.7396, 0.6415], ["Sn", 0.2718, 0.9466, 0.4176], ["O", 0.0464, 0.1772, 0.7386], ["O", 0.9485, 0.3478, 0.584], ["O", 0.729, 0.118, 0.7769], ["Ta", 0.3682, 0.8577, 0.9857], ["O", 0.2351, 0.6083, 0.2233], ["O", 0.9531, 0.9329, 0.3377], ["O", 0.8898, 0.0485, 0.1754], ["Ta", 0.8975, 0.1194, 0.8054], ["Sn", 0.5715, 0.3401, 0.5428], ["O", 0.7424, 0.8086, 0.6658], ["O", 0.4624, 0.2582, 0.6467], ["Sn", 0.3915, 0.5998, 0.6297], ["O", 0.4146, 0.3028, 0.0942], ["O", 0.6704, 0.387, 0.911], ["O", 0.1114, 0.5855, 0.9985], ["Sn", 0.517, 0.666, 0.0689], ["Sn", 0.1193, 0.1567, 0.3074], ["O", 0.6382, 0.3687, 0.2018], ["Sn", 0.007, 0.6239, 0.8694], ["Sn", 0.4772, 0.5324, 0.3863], ["Sn", 0.6298, 0.7985, 0.7932], ["O", 0.322, 0.4887, 0.7251], ["O", 0.0269, 0.6845, 0.3247], ["O", 0.8915, 0.3081, 0.7936], ["O", 0.6767, 0.6954, 0.1232], ["Sn", 0.0662, 0.3622, 0.4648], ["O", 0.1591, 0.9942, 0.8368], ["O", 0.5005, 0.3691, 0.392], ["Ta", 0.6696, 0.6924, 0.298], ["O", 0.6996, 0.3615, 0.6503], ["O", 0.8181, 0.1221, 0.9611], ["O", 0.2414, 0.1635, 0.9987], ["O", 0.1718, 0.306, 0.36], ["Sn", 0.7769, 0.7871, 0.0107], ["O", 0.8432, 0.8437, 0.1605], ["O", 0.9351, 0.4229, 0.3551], ["O", 0.3845, 0.9985, 0.0679], ["O", 0.8699, 0.5403, 0.9157], ["O", 0.2111, 0.8263, 0.9927], ["O", 0.3323, 0.5872, 0.4543], ["O", 0.6603, 0.0566, 0.2841], ["Ta", 0.8334, 0.8124, 0.543], ["O", 0.4032, 0.9538, 0.3193], ["O", 0.6248, 0.8522, 0.2795], ["O", 0.9327, 0.9724, 0.8082], ["O", 0.2888, 0.165, 0.7573], ["O", 0.5108, 0.5119, 0.0141], ["O", 0.7019, 0.6889, 0.8951]]}, "structure_after_r2scan": {"lattice_angstrom": [[11.995, -0.366, -0.609], [-0.366, 11.939, 0.085], [-0.609, 0.085, 11.444]], "sites_fractional": [["O", 0.6077, 0.9694, 0.0944], ["O", 0.28, 0.7969, 0.4583], ["O", 0.5406, 0.1046, 0.8522], ["O", 0.7101, 0.9139, 0.907], ["Sn", 0.6655, 0.0673, 0.9701], ["Sn", 0.201, 0.6628, 0.3955], ["Sn", 0.798, 0.4096, 0.2652], ["Ta", 0.5326, 0.353, 0.0102], ["O", 0.7409, 0.3034, 0.3901], ["O", 0.9979, 0.9139, 0.5834], ["O", 0.7867, 0.5721, 0.302], ["Ta", 0.1568, 0.1342, 0.861], ["O", 0.0321, 0.4906, 0.7533], ["O", 0.9966, 0.1533, 0.9311], ["O", 0.1582, 0.3407, 0.6084], ["Ta", 0.0501, 0.3432, 0.7221], ["Sn", 0.9411, 0.6176, 0.4081], ["O", 0.17, 0.3177, 0.8389], ["O", 0.9099, 0.7416, 0.9434], ["Sn", 0.7972, 0.9646, 0.2574], ["O", 0.5341, 0.9363, 0.6873], ["Sn", 0.0322, 0.867, 0.9019], ["O", 0.053, 0.7488, 0.7877], ["Sn", 0.6517, 0.2131, 0.2309], ["O", 0.5187, 0.512, 0.5977], ["O", 0.4954, 0.7385, 0.683], ["Sn", 0.981, 0.051, 0.481], ["O", 0.9148, 0.673, 0.5655], ["O", 0.8226, 0.7563, 0.3869], ["O", 0.0988, 0.5537, 0.4757], ["O", 0.1538, 0.062, 0.4399], ["O", 0.6216, 0.6582, 0.4434], ["O", 0.1797, 0.9108, 0.2601], ["Sn", 0.3215, 0.3122, 0.7461], ["O", 0.6178, 0.1924, 0.5468], ["O", 0.8237, 0.2652, 0.1879], ["O", 0.6134, 0.2047, 0.0546], ["O", 0.8275, 0.9547, 0.4411], ["O", 0.3504, 0.9042, 0.839], ["Ta", 0.3537, 0.1514, 0.1339], ["Ta", 0.7945, 0.3749, 0.8532], ["Ta", 0.3756, 0.8591, 0.6886], ["O", 0.0528, 0.7251, 0.1345], ["O", 0.0259, 0.9366, 0.06], ["O", 0.3304, 0.6678, 0.0387], ["O", 0.4489, 0.8155, 0.1576], ["O", 0.4839, 0.7737, 0.9464], ["O", 0.876, 0.1253, 0.5896], ["Ta", 0.5224, 0.9554, 0.2279], ["O", 0.0422, 0.1946, 0.1595], ["Ta", 0.1763, 0.657, 0.0845], ["Sn", 0.568, 0.1071, 0.689], ["O", 0.2778, 0.137, 0.267], ["O", 0.4995, 0.1236, 0.2286], ["O", 0.525, 0.6113, 0.2514], ["O", 0.9985, 0.2055, 0.4062], ["O", 0.4289, 0.3127, 0.8903], ["Ta", 0.034, 0.8673, 0.2055], ["Sn", 0.7944, 0.264, 0.5569], ["O", 0.8929, 0.3507, 0.9913], ["O", 0.3301, 0.9728, 0.5852], ["Ta", 0.9107, 0.1998, 0.0612], ["O", 0.2907, 0.72, 0.681], ["Sn", 0.2767, 0.9559, 0.4107], ["O", 0.0408, 0.1627, 0.7265], ["O", 0.9428, 0.3628, 0.5597], ["O", 0.7303, 0.0796, 0.7222], ["Ta", 0.3595, 0.8473, 0.9995], ["O", 0.223, 0.6065, 0.2386], ["O", 0.9699, 0.9859, 0.2983], ["O", 0.817, 0.0672, 0.1034], ["Ta", 0.8841, 0.1089, 0.7798], ["Sn", 0.556, 0.3502, 0.5738], ["O", 0.7543, 0.8241, 0.6482], ["O", 0.4498, 0.2536, 0.6571], ["Sn", 0.3916, 0.5973, 0.6523], ["O", 0.4207, 0.2946, 0.1176], ["O", 0.655, 0.3728, 0.9055], ["O", 0.0896, 0.5612, 0.9834], ["Sn", 0.4986, 0.6556, 0.0754], ["Sn", 0.1321, 0.1844, 0.312], ["O", 0.6399, 0.38, 0.1868], ["Sn", 0.9809, 0.6128, 0.8481], ["Sn", 0.4899, 0.5479, 0.4113], ["Sn", 0.6403, 0.8176, 0.7626], ["O", 0.3275, 0.4756, 0.7388], ["O", 0.0458, 0.7386, 0.3518], ["O", 0.8909, 0.29, 0.7572], ["O", 0.6663, 0.694, 0.1227], ["Sn", 0.0675, 0.3804, 0.4521], ["O", 0.1463, 0.9817, 0.8572], ["O", 0.5175, 0.3881, 0.406], ["Ta", 0.6804, 0.6994, 0.3031], ["O", 0.7134, 0.3639, 0.6628], ["O", 0.7918, 0.1715, 0.9096], ["O", 0.2351, 0.1602, 0.015], ["O", 0.1801, 0.3405, 0.3514], ["Sn", 0.7651, 0.7774, 0.0059], ["O", 0.8456, 0.8363, 0.1628], ["O", 0.9536, 0.4587, 0.3313], ["O", 0.3832, 0.9952, 0.0841], ["O", 0.8349, 0.5245, 0.8422], ["O", 0.1992, 0.8083, 0.0043], ["O", 0.3447, 0.5855, 0.4705], ["O", 0.6811, 0.0637, 0.3001], ["Ta", 0.8643, 0.823, 0.5477], ["O", 0.4251, 0.9554, 0.3489], ["O", 0.6455, 0.8547, 0.2929], ["O", 0.9166, 0.9635, 0.8125], ["O", 0.2728, 0.1527, 0.7638], ["O", 0.5114, 0.5052, 0.0162], ["O", 0.6803, 0.695, 0.8719]]}, "run_times": ["r²SCAN and HSE06 on the channel's crystal in our DFT code (4 atoms): 11 s on 16 vCPUs (Intel Xeon).", "melt, quench and vibrations of the glass with PET-MAD, 6 runs (112 atoms): 1,865 to 2,452 s each on 4 vCPUs (AMD EPYC).", "r²SCAN relaxation of the glass in our DFT code, 6 runs (112 atoms): 153 to 952 s each on 16 vCPUs (AMD EPYC, Intel Xeon).", "levels of the glass in our DFT code, once with HSE06 and twice with dielectric-dependent PBE0, 6 runs (112 atoms): 381 to 1,181 s each on 16 vCPUs (AMD EPYC, Intel Xeon).", "melt and quench of the insulator on the channel with PET-MAD, 10 runs (289 atoms): 786 to 1,802 s each on 16 vCPUs (AMD EPYC, Intel Xeon).", "r²SCAN relaxation of the stack in our DFT code, 10 runs (379 atoms): 416 to 886 s each on 16 vCPUs (AMD EPYC, Intel Xeon)."]}